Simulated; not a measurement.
{"formula": "AgVSe2", "space_group": "Pbcm", "property": "effective masses", "method": {"name": "r²SCAN without spin–orbit coupling or phonons, as the bare bands' conductivity masses, averaged over each edge's carriers at 300 K", "program": "The DFT code and BoltzTraP2 26.3.1", "known_error": "We have no test on magnets or on bands as narrow as its holes', whose masses depend strongly on the functional, and whose real carriers often hop as small polarons."}, "notes": ["A carrier's mass is the harmonic mean over directions.", "The distance to the next band is the least at one k-point, among the states within 0.1 eV of the edge.", "The moments are held in their order, which a real crystal may have lost at 300 K. Another order, even of nearly the same energy, can halve or double a heavy mass.", "The remaining notes are on the crystal's structure and ground state.", "r²SCAN can choose the wrong magnetic order, or give one to a crystal that really has none."], "caution": "Some of these results are doubtful; see the notes after them.", "values": {"electron_mass_mₑ": 0.99, "electron_masses_by_direction_mₑ": {"along c": 0.51, "along b": 1.3, "along a": 3.3}, "electron_density_of_states_mass_mₑ": 3.2, "effective_density_of_conduction_states_at_300_K_per_cm3": 1.5e+20, "distance_to_the_next_conduction_band_of_its_spin_eV": 0.0, "hole_mass_mₑ": 3.5, "hole_masses_by_direction_mₑ": {"along b": 2.0, "along a": 3.6, "along c": 14}, "hole_density_of_states_mass_mₑ": 5.9, "effective_density_of_valence_states_at_300_K_per_cm3": 3.6e+20, "distance_to_the_next_valence_band_of_its_spin_eV": 0.0}, "structure": {"cell": {"a": 3.498, "b": 6.048, "c": 16.023}, "sites": [["Ag", "4c", 0.2405, 0.25, 0], ["V", "4d", 0.255, 0.5656, 0.25], ["Se", "8e", 0.247, 0.2334, 0.1554]], "relaxed_in": "r²SCAN", "starting_structure": "a calculated one from the Alexandria database"}, "ground_state": {"method": "r²SCAN", "program": "dft", "energy_above_hull_meV_per_atom": 85, "magnetic_order": "antiferromagnetic"}, "notes_on_the_results": {"notes": ["The gap of these bands, 0.36 eV, is well under HSE06's, 1.26, but HSE06 can overstate the gaps of such compounds, so either may be the nearer.", "The real crystal may be a metal, without these band edges.", "The magnetic cell is twice as large as the crystal's primitive cell. That folds the bands, so the next band can be the same one, brought from another wavevector.", "The remaining notes are on the crystal's structure and ground state.", "The crystal's relaxation began in space group P6_3/mmc with 8 atoms in the primitive cell, and didn't keep that symmetry.", "Another structure of this formula, one built by analogy with a form of AgCrSe₂, in space group Cm, lies 26 meV per atom below the crystal.", "A non-collinear magnetic order, of which none was calculated, is likely to be lower.", "Without a U, the gap in r²SCAN of a compound with moments on an open d shell can be several times too narrow."]}, "run_times": {"this_property": ["r²SCAN single point with band energies, 7 runs (32 atoms, 108 k-points, spin-polarised): from 62 s (bands at 2 k-points) to 6.5 min (bands at 320 k-points) on 16 vCPUs (AMD EPYC), summing to 29 min.", "BoltzTraP2, band interpolation and Boltzmann transport (32 atoms, 16 bands, 633 irreducible k-points): 11 s on 4 vCPUs (AMD EPYC).", "Together these used 7.6 vCPU-hours."]}}